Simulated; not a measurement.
{"formula": "Y2AgZnAs2O2", "space_group": "P-4m2", "property": "phonon spectrum", "method": {"name": "harmonic phonons by finite displacements in r²SCAN", "program": "The DFT code for the forces and phonopy 4.13 for the interpolation, with our own scripts for the force constants and sums", "known_error": "In our tests on crystals that r²SCAN makes metals without moments, the entropy at 298 K was typically 2% from the measured one and at worst 13% too low (13 crystals), the highest optical frequency at Γ, without any longitudinal shift, typically 4% and at worst 14% (14), and the zone's boundary wasn't tested."}, "notes": ["The force constants are from frozen waves at 6 distinct wavevectors, on a superlattice that is at least 7 Å across.", "The electrons are smeared by 0.15 eV, which weakens any anomaly that comes from the Fermi surface.", "The sums over the modes are given whether or not the crystal survives to each temperature, and leave out anharmonicity, thermal expansion and the electrons' part.", "The k-points can move a metal's low modes far: in our tests a denser mesh raised one by half in one metal, and made a large imaginary one real in another.", "An instability that the Fermi surface causes between the calculated wavevectors could be missed, as could a weak one to a uniform strain.", "The Debye temperature is that of a Debye spectrum with the same mean frequency, and can lie far from the usual one, which rests on the sound waves.", "A negative frequency is an imaginary one.", "Wavevectors q are in the reciprocal axes of the conventional cell."], "caution": "Some of these results are doubtful; see the notes after them.", "values": {"has_imaginary_modes": false, "highest_frequency_cm-1": 583, "optical_frequencies_at_gamma_cm-1": [50, 50, 80, 91, 94, 94, 144, 144, 157, 157, 172, 172, 185, 191, 234, 347, 366, 366, 446, 514, 514], "frequencies_at_zone_boundary_cm-1": {"Z": [32, 32, 36, 36, 60, 63, 91, 96, 96, 144, 144, 157, 157, 172, 172, 180, 198, 234, 346, 366, 366, 462, 514, 514], "M": [32, 63, 63, 64, 133, 134, 134, 137, 144, 152, 153, 153, 166, 181, 207, 207, 257, 257, 334, 334, 334, 338, 583, 583], "A": [38, 63, 63, 66, 134, 134, 136, 138, 144, 151, 152, 152, 165, 183, 207, 207, 256, 257, 334, 334, 335, 339, 582, 582], "R": [44, 68, 70, 81, 83, 100, 103, 131, 133, 136, 148, 156, 163, 175, 193, 194, 231, 231, 366, 370, 446, 447, 514, 514], "X": [46, 69, 70, 80, 82, 105, 109, 131, 133, 136, 147, 153, 163, 174, 193, 194, 231, 232, 370, 373, 447, 447, 512, 512]}, "dispersion_cm-1": {"(ζ, 0, 0)": {"ζ = 0": [0, 0, 0, 50, 50, 80, 91, 94, 94, 144, 144, 157, 157, 172, 172, 185, 191, 234, 347, 366, 366, 446, 514, 514], "ζ = 1/8*": [-2, 29, 41, 61, 68, 73, 85, 94, 107, 144, 147, 156, 171, 171, 174, 186, 192, 231, 344, 372, 388, 439, 509, 517], "ζ = 1/4*": [33, 48, 51, 65, 84, 84, 96, 111, 120, 145, 151, 151, 168, 172, 188, 193, 207, 225, 344, 391, 420, 433, 496, 524], "ζ = 3/8*": [47, 63, 65, 69, 85, 88, 115, 123, 133, 144, 147, 152, 165, 173, 191, 195, 226, 227, 353, 395, 417, 474, 480, 525], "ζ = 1/2": [46, 69, 70, 80, 82, 105, 109, 131, 133, 136, 147, 153, 163, 174, 193, 194, 231, 232, 370, 373, 447, 447, 512, 512]}, "(ζ, ζ, 0)": {"ζ = 0": [0, 0, 0, 50, 50, 80, 91, 94, 94, 144, 144, 157, 157, 172, 172, 185, 191, 234, 347, 366, 366, 446, 514, 514], "ζ = 1/8": [28, 34, 57, 58, 68, 82, 85, 97, 113, 141, 144, 160, 164, 172, 175, 186, 194, 226, 344, 363, 431, 444, 495, 529], "ζ = 1/4*": [27, 42, 55, 77, 79, 88, 109, 121, 148, 151, 153, 163, 175, 182, 193, 200, 216, 225, 328, 382, 397, 442, 494, 557], "ζ = 3/8*": [30, 59, 66, 72, 97, 120, 126, 132, 145, 151, 157, 164, 174, 180, 202, 205, 245, 246, 323, 355, 363, 371, 560, 577], "ζ = 1/2": [32, 63, 63, 64, 133, 134, 134, 137, 144, 152, 153, 153, 166, 181, 207, 207, 257, 257, 334, 334, 334, 338, 583, 583]}, "(0, 0, ζ)": {"ζ = 0": [0, 0, 0, 50, 50, 80, 91, 94, 94, 144, 144, 157, 157, 172, 172, 185, 191, 234, 347, 366, 366, 446, 514, 514], "ζ = 1/8*": [9, 9, 18, 49, 49, 79, 91, 94, 94, 144, 144, 157, 157, 172, 172, 184, 193, 234, 347, 366, 366, 448, 514, 514], "ζ = 1/4*": [18, 18, 35, 45, 45, 76, 91, 95, 95, 144, 144, 157, 157, 172, 172, 182, 196, 234, 346, 366, 366, 454, 514, 514], "ζ = 3/8*": [26, 26, 40, 40, 49, 70, 91, 95, 95, 144, 144, 157, 157, 171, 171, 180, 198, 234, 346, 366, 366, 459, 514, 514], "ζ = 1/2": [32, 32, 36, 36, 60, 63, 91, 96, 96, 144, 144, 157, 157, 172, 172, 180, 198, 234, 346, 366, 366, 462, 514, 514]}}, "density_of_states": {"bin_width_cm-1": 40, "percent_of_modes": [4, 14, 12, 18, 18, 8, 1, 0, 5, 6, 4, 3, 2, 4, 2]}, "mean_frequency_cm-1": 209, "mean_frequency_by_element_cm-1": {"Y": 165, "Ag": 97, "Zn": 124, "As": 139, "O": 420}, "debye_temperature_of_the_mean_frequency_K": 400, "widest_gap_cm-1": 65, "branch_groups": [{"branches": 18, "range_cm-1": [0, 257], "kinetic_energy_percent": {"As": 33, "Y": 32, "Ag": 17, "Zn": 17}}, {"branches": 6, "range_cm-1": [322, 583], "kinetic_energy_percent": {"O": 96}}], "zero_point_energy_meV_per_atom": 38.8, "vibrational_free_energy_meV_per_atom": {"50 K": 38, "100 K": 34, "200 K": 15, "298 K": -14, "600 K": -144, "1000 K": -375}, "vibrational_entropy_J_per_K_mol_atoms": {"50 K": 4.5, "100 K": 12.0, "200 K": 24.0, "298 K": 32.5, "600 K": 48.9, "1000 K": 61.4}, "isochoric_heat_capacity_J_per_K_mol_atoms": {"50 K": 7.4, "100 K": 14.2, "200 K": 20.1, "298 K": 22.3, "600 K": 24.2, "1000 K": 24.7}, "isochoric_specific_heat_at_298_K_J_per_g_K": 0.335, "mean_on_site_force_constant_N_per_m": {"Y": 177, "Ag": 81, "Zn": 67, "As": 98, "O": 176}, "rms_displacement_along_one_axis_at_298_K_Å": null, "rms_displacement_along_one_axis_at_0_K_Å": null, "rms_displacement_by_axis_at_298_K_Å": null}, "structure": {"cell": {"a": 3.917, "c": 9.227}, "sites": [["Y", "2g", 0, 0.5, 0.3817], ["Ag", "1a", 0, 0, 0], ["Zn", "1b", 0.5, 0.5, 0], ["As", "2g", 0, 0.5, 0.8115], ["O", "1c", 0.5, 0.5, 0.5], ["O", "1d", 0, 0, 0.5]], "relaxed_in": "r²SCAN", "starting_structure": "a calculated one from the Open Quantum Materials Database"}, "ground_state": {"method": "r²SCAN", "program": "dft", "energy_above_hull_meV_per_atom": 76, "magnetic_order": "none"}, "notes_on_the_results": {"notes": ["No mode is imaginary at the wavevectors that were calculated. Between them the interpolation dips to 12i cm⁻¹ in a few modes, which is probably its own error. Calculated directly at q = (1/8, 1/8, 0), where it gave 12i, the lowest mode is 28 cm⁻¹.", "The zone's boundary is listed only where a wave doubles the cell. The softest mode there has 38% of its kinetic energy on Ag, 23% on Y, 21% on As and 14% on Zn, and moves the atoms mostly perpendicular to c. Ag moves furthest.", "The displacements are unsettled and may be far off, and the sums at 50 to 200 K are less sure than the rest, since they rest on the longest waves, which the interpolation makes too soft.", "The dispersion's lines are in the reciprocal axes of the conventional cell, and run from Γ up to the wave that doubles the primitive cell. A point with * is interpolated, which is least sure for the lowest branches, and can make a real mode imaginary. On a superlattice under 10 Å across, a low mode with * can be off by half or more, as one was in our test of HfVGe. Here the interpolation may well make the lowest modes too soft."]}, "run_times": {"this_property": ["r²SCAN single point (8 atoms, 800 k-points): 30 s on 4 vCPUs (Intel Xeon).", "r²SCAN single point, 47 runs: from 26 s (8 atoms, 800 k-points) to 10 min (64 atoms, 100 k-points) on 16 vCPUs (Intel Xeon), summing to 1.9 h.", "phonopy, phonon spectrum and thermal properties from given force constants (8 atoms): 2 s on 4 vCPUs (AMD EPYC).", "phonopy, phonon density of states from given force constants (8 atoms): 2 s on 4 vCPUs (AMD EPYC).", "phonopy, phonon dispersion from given force constants (8 atoms): 2 s on 4 vCPUs (AMD EPYC).", "Together these used 31 vCPU-hours."]}}